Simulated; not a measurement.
{"formula": "CaAu4Al3", "space_group": "P4/mmm", "property": "electric field gradients and quadrupole couplings", "method": {"name": "r²SCAN", "program": "dft", "known_error": "These runs use's own PAW data, which differ from the ground state's."}, "notes": ["The gradients are for atoms at rest. Vzz is the tensor's principal value of largest size. A coupling is the size of eQVzz/h, for the isotope's tabulated quadrupole moment Q (Stone, IAEA, INDC(NDS)-0833, 2021). A site's number counts its element's sites in the structure's order.", "Spin–orbit coupling is left out, which can move the gradients at and beside Au. In our tests it moved some heavy elements' by next to nothing, and Bi's in Bi₂Se₃ by over half."], "caution": "Some of these results are doubtful; see the notes after them.", "values": {"sites": {"Ca": {"Vzz_1e21_V_per_m2": -0.49, "asymmetry": 0.0, "isotope": "43Ca", "quadrupole_coupling_size_MHz": 0.484, "highest_NQR_line_MHz": 0.104}, "Au": {"Vzz_1e21_V_per_m2": -6.68, "asymmetry": 0.14, "Vzz_axis": "along c", "isotope": "197Au", "quadrupole_coupling_size_MHz": 88.3, "highest_NQR_line_MHz": 44.3}, "Al1": {"Vzz_1e21_V_per_m2": 1.22, "asymmetry": 0.0, "isotope": "27Al", "quadrupole_coupling_size_MHz": 4.32, "highest_NQR_line_MHz": 1.3}, "Al2": {"Vzz_1e21_V_per_m2": -1.23, "asymmetry": 0.0, "isotope": "27Al", "quadrupole_coupling_size_MHz": 4.37, "highest_NQR_line_MHz": 1.31}}}, "structure": {"cell": {"a": 4.396, "c": 8.127}, "sites": [["Ca", "1a", 0, 0, 0], ["Au", "4i", 0, 0.5, 0.3189], ["Al", "1b", 0, 0, 0.5], ["Al", "2h", 0.5, 0.5, 0.1599]], "relaxed_in": "r²SCAN", "starting_structure": "a calculated one from the Alexandria database"}, "ground_state": {"method": "r²SCAN", "program": "dft", "energy_above_hull_meV_per_atom": 111, "magnetic_order": "none"}, "notes_on_the_results": {"notes": ["At Au, a coarser mesh of k-points changes the gradient by 7%.", "By Löwdin's projections in the DFT code, Au's d orbitals hold 9.63 electrons, and dxy + dx²−y² − (dxz + dyz)/2 − dz² is +0.01, with z along the axis of Vzz. These counts move charge from anions to cations, so they compare only between sites with like neighbours, and to about 0.03 electron. A positive imbalance makes Vzz more positive, but uneven p orbitals, which aren't counted, often outweigh it.", "The gradient at Au is less sure than the known error says. Those of linear gold(I) were 11 to 38% too small, and those of square-planar gold(III) up to 1.9 mm/s off, most of all where the measured one is near zero.", "At Ca, Al1 and Al2, a coarser mesh of k-points may change the gradient by up to a quarter, or by 0.04 × 10²¹ V/m² where it is small."]}, "run_times": {"this_property": ["r²SCAN single point with electric field gradients (8 atoms, 2,366 k-points): 73 s on 4 vCPUs (Intel Xeon).", "r²SCAN single point with electric field gradients on a coarser k-mesh as a check (8 atoms, 1,210 k-points): 30 s on 4 vCPUs (Intel Xeon).", "r²SCAN single point (8 atoms, 576 k-points): 43 s on 4 vCPUs (Intel Xeon).", "Together these used 9.7 vCPU-minutes."]}}